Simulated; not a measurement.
{"formula": "CoAsS", "space_group": "Pca2_1", "property": "dielectric response", "method": {"name": "r²SCAN perturbation theory, at 0 K", "program": "dft", "known_error": "In our tests against measurements, in r²SCAN, electronic permittivities over 5, in transition metals' compounds, were typically 16% too high (12 crystals), and static ones from 20 to 40 were 16% off (20, mostly measured at room temperature)."}, "notes": ["In our tests on crystals that have gaps under 1.5 eV and no Pb or Bi, the electronic permittivity was up to 40% off.", "The indices and the reflectance, at normal incidence, hold well below the gap and above the vibrations, and the polarisability is by Clausius and Mossotti's relation. A single permittivity is a mean over directions, and the single index and the reflectance follow from the mean electronic permittivity. The principal indices are listed lowest first, and the birefringence is their spread.", "Tensors have x along a and y in the plane of a and b, and a Born tensor is that of the atom at its site's listed position, with a row for each direction of the field.", "The listed frequencies are harmonic, at Γ and transverse, with each degenerate set given once. Stability away from Γ wasn't calculated.", "The static permittivity is for a cell that keeps its shape, so it leaves out any part from a piezoelectric strain.", "The remaining notes are on the crystal's structure and ground state.", "A real form can lie above another if it is made at high pressure or temperature. DFT can also misrank two forms, as r²SCAN puts rutile above anatase, and hcp Co above bcc.", "The gap in r²SCAN is typically 20 to 30% too narrow, by our tests."], "caution": "Some of these results are doubtful; see the notes after them.", "structure": {"cell": {"a": 5.561, "b": 5.567, "c": 5.556}, "sites": [["Co", "4a", 0.0051, 0.2408, 0], ["As", "4a", 0.1198, 0.6305, 0.1178], ["S", "4a", 0.1175, 0.1307, 0.3808]], "relaxed_in": "r²SCAN", "starting_structure": "a measured one from the Crystallography Open Database"}, "values": {"static_permittivity": 22.6, "electronic_permittivity": 18.5, "ionic_permittivity": 4.02, "refractive_index": 4.31, "principal_refractive_indices": [4.291, 4.312, 4.314], "birefringence": 0.023, "reflectance_below_the_gap": 0.388, "electronic_polarisability_Å3_per_formula_unit": 8.77, "static_permittivity_tensor": [[22.7, 0, 0], [0, 21.9, 0], [0, 0, 23.0]], "electronic_permittivity_tensor": [[18.6, 0, 0], [0, 18.4, 0], [0, 0, 18.6]], "born_charges_e": [{"site": "Co", "mean": -3.22, "tensor": [[-3.23, -0.29, 0.54], [-0.56, -3.22, 0.37], [0.36, 0.66, -3.21]]}, {"site": "As", "mean": 2.77, "tensor": [[2.82, 0.06, 0.43], [-0.42, 2.58, -0.31], [0.09, -0.23, 2.93]]}, {"site": "S", "mean": 0.45, "tensor": [[0.41, -0.24, -0.01], [-0.04, 0.65, -0.18], [-0.02, 0.25, 0.28]]}], "infrared_active_frequencies_cm-1": [161, 162, 166, 222, 225, 237, 247, 256, 259, 260, 265, 276, 279, 287, 298, 328, 334, 344, 353, 361, 362, 380, 407, 407], "permittivity_that_each_adds": [0.05, 0.06, 0.04, 0.02, 0.09, 0.18, 0.49, 0.41, 0.47, 0.07, 0.3, 0.01, 0.03, 0.08, 0.57, 0.0, 0.06, 0.01, 0.34, 0.3, 0.36, 0.05, 0.02, 0.0], "other_optical_frequencies_cm-1": [164, 182, 187, 259, 271, 289, 339, 348, 406], "highest_polar_longitudinal_frequency_cm-1": 407}, "ground_state": {"method": "r²SCAN", "program": "dft", "energy_above_hull_meV_per_atom": 6, "magnetic_order": "none"}, "notes_on_the_results": {"notes": ["The k-mesh may be coarse for the vibrations. It wasn't refined further, since a small error in their forces would change the static permittivity by under 4%.", "The least direct gap is only 1.41 eV in r²SCAN, whose gaps are usually too narrow, so the electronic permittivity and the figures that follow from it may be too large. In our tests r²SCAN's ε∞ was 7% above measurement in GaAs, but 29% in Cu₂O, whose band edge has d states.", "Of the 4.02 that the ions add to the mean permittivity, 0.57 comes from the vibration at 298 cm⁻¹ (kinetic energy 48% As, 33% Co and 18% S), 0.49 from that at 247 cm⁻¹ (45% As, 33% S and 22% Co) and 0.47 from that at 259 cm⁻¹ (62% Co, 24% As and 14% S). The lowest vibration that adds 0.1 or more is at 237 cm⁻¹ (84% As and 11% Co), and adds 0.18. The polar vibrations' mean frequency, weighted by what each adds and taken over inverse squares, is 274 cm⁻¹.", "The lowest optical vibration's kinetic energy is 66% As and 25% Co, and the highest one's 89% S.", "The remaining notes are on the crystal's structure and ground state.", "The crystal lies 6 meV per atom above another structure of this formula, one from the Materials Project in space group Pmn2_1."]}, "run_times": {"this_property": ["r²SCAN DFPT Γ-point phonons, permittivity and Born charges with their ground state (12 atoms, 128 k-points, further k-points of its own for the field's response): 56 s on 16 vCPUs (AMD EPYC)."]}}